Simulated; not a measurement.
{"formula": "Na2AgCaF6", "space_group": "P1", "property": "magnetic ground state among collinear orders", "method": {"name": "r²SCAN", "program": "dft", "known_error": "On insulators without a U in our tests, it told rightly whether a magnet has a net moment or is an antiferromagnet in 124 of 135, missed measured ordered moments by 0.4 μB on average, and gave an order to 9 of 22 that really have none. Its competing phases and elements may have used any of our builds. Put on one zero, their energies agreed within 0.13 meV per atom in nine of ten, but about one magnetic run in fifty ended in another state."}, "notes": ["The moments are spins alone, and a site's is that within a sphere whose radius is about 0.4 of its atom's shortest bond.", "A label such as F3 counts that element's sites, in the structure's order."], "caution": "Some of these results are doubtful; see the notes after them.", "values": {"magnetic_order": "ferromagnetic", "kind_of_order_is_decided_in_this_method": false, "net_moment_μB_per_formula_unit": 1.0, "magnetisation_T": 0.08, "site_moments_μB": {"Ag": 0.59, "F3": 0.1, "F4": 0.09, "F5": 0.1, "F6": 0.09}, "list_of_orders": [{"order": "spins opposed in all of the Ag–Ag pairs at 5.61 Å, none at 5.78 Å and none at 5.95 Å", "energy_meV_per_magnetic_atom": -0.2}, {"order": "spins opposed in none of the Ag–Ag pairs at 5.61 Å, all at 5.78 Å and all at 5.95 Å", "energy_meV_per_magnetic_atom": -0.2}, {"order": "spins opposed in all of the Ag–Ag pairs at 5.61 Å, all at 5.78 Å and none at 5.95 Å", "energy_meV_per_magnetic_atom": -0.1}, {"order": "spins opposed in none of the Ag–Ag pairs at 5.61 Å, none at 5.78 Å and all at 5.95 Å", "energy_meV_per_magnetic_atom": -0.1}, {"order": "parallel spins", "energy_meV_per_magnetic_atom": 0}]}, "structure": {"cell": {"a": 5.609, "b": 5.784, "c": 5.95, "alpha": 62.15, "beta": 89.88, "gamma": 62.03}, "sites": [["Na", "1a", 0, 0, 0], ["Na", "1a", 0.4958, 0.9993, 0.4966], ["Ag", "1a", 0.7096, 0.5767, 0.1232], ["Ca", "1a", 0.2108, 0.5678, 0.6317], ["F", "1a", 0.1148, 0.039, 0.3371], ["F", "1a", 0.2975, 0.1016, 0.7976], ["F", "1a", 0.4367, 0.4706, 0.3351], ["F", "1a", 0.6031, 0.4704, 0.8534], ["F", "1a", 0.8153, 0.7439, 0.3324], ["F", "1a", 0.914, 0.7483, 0.8454]], "relaxed_in": "r²SCAN", "starting_structure": "a calculated one from the Alexandria database"}, "ground_state": {"method": "r²SCAN", "program": "dft", "energy_above_hull_meV_per_atom": 66}, "notes_on_the_results": {"notes": ["By their coarse meshes of k-points, the list's energies can be several meV off.", "The lowest orders that were compared lie within 1 meV per magnetic atom of each other, so in this method the crystal would order only below about 10 K, if at all, unless other pairs of spins couple more strongly.", "The magnetic order is undecided, since the lowest states are too close to rank with confidence. One of them has opposed spins and no net moment, and the values are for another.", "No state is clearly lower than this one, of those found from nine collinear starts. The list's distances and energies, per Ag, are from rougher runs with fewer k-points, on the structure relaxed from parallel spins. With the full k-points, and relaxed only where that promised a gain, the best other state lies 0.2 meV per Ag lower. That is so slight that parallel spins are shown by convention. The gap depends on the order: in r²SCAN and on the same k-points, another state, with opposed spins and no net moment, has a gap that is 0.07 eV wider. The list leaves out further states, from 0.0 up.", "Without a U, the gap in r²SCAN of a compound with moments on an open d shell can be several times too narrow."]}}